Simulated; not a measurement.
{"property": "core-level binding energies and their shifts (XPS)", "surface": "bare Mo(110)", "species": "What this step leaves on the surface.", "step": "Dissociative adsorption, on bare Mo(110): N₂H₄ dissociates at a bond to H", "equation": "N₂H₄ → NHNH₂* + H*", "notation": "A star marks what is bound to the surface.", "molecules": ["N₂H₄, hydrazine"], "structure_from": "r²SCAN+rVV10 in our DFT code relaxed it, after a search with a learned potential. In that functional the step's energy is -3.22 eV, where a negative one is downhill. That doesn't show that the step occurs, and the product may have lower forms.", "series": ["Core levels after a step on several surfaces: N₂H₄ dissociates at a bond to H, changing the surface", "Core levels after a step on bare Mo(110): HY dissociates at a bond to H, changing the molecule HY"], "slab": "The slab was cut from the bulk crystal, with 4 atomic layers. The lowest 2 are held at the bulk's places. Here its cell has 64 Mo, 2 N and 4 H in all, on 1.12 nm², which makes 0.89 of the added species per nm².", "definition": "A binding energy is the energy that takes one electron out of that atom's core shell, with the other electrons relaxed and the nuclei held, as in the main line of an X-ray photoelectron spectrum (XPS). It counts from the Fermi level. For a shift from a gas, the clean face's work function is added. A shift is this line less the other, so that a positive one is a higher binding energy. Its initial-state part is the change in the depth of the shell's Kohn–Sham level without a hole, and its final-state part is the rest, which is negative where the hole is better screened. Satellites, multiplets and vibrations are left out.", "method": "Plane-wave PAW DFT in VASP 6.6.1, in r²SCAN, RPBE and PBEsol, all on that one structure, with a cutoff of 450 eV, real-space projectors, Gaussian smearing of 0.15 eV, a Γ-centred 3×3 mesh, and the Coulomb kernel cut off across the vacuum. The PAW files are Mo_sv, N_GW and H. Each energy is the difference of two self-consistent total energies, with and without the hole (ΔSCF). The hole is spherical and has no spin, and the rest of the core is frozen. The runs have no spin. The electron goes to the Fermi level. Our own classical correction, for a charge and its mirror image with the calculated dipole, takes out the repulsion of the hole's periodic images. Charges are Bader's, from critic2, and count the hole's own. They're only a rough guide to a shift, since a hole makes its atom's basin swell, and the border between two atoms of one element moves easily. So a species' gain of Bader electrons overstates what the hole draws from the slab, most of all where its atom is bonded to the surface. A bond here is a distance within about 0.4 Å of the sum of two covalent radii.", "scale": "The calculation gives only differences, so each functional is made to match one measured line of each element, which no shift depends on: N 1s at 405.52 eV in NH3 gas (as given by Jana and Herbert, 2023); Mo 3d5/2 at 227.9 eV from the Fermi level in molybdenum (as given by the X-Ray Data Booklet).", "known_errors": "Our lab check was on faces of metals, clean and with atoms or small molecules. r²SCAN missed 19 measured shifts of the substrate's own top atoms by 0.07 eV on average, or 20% of their mean size (RPBE by 0.06 eV and PBEsol by 0.06 eV), and by 0.1 at most, and had the right sign in 15 of the 15 of 0.2 eV or more. It missed 34 binding energies by 0.20 eV on average, or 0.05% (RPBE by 0.26 eV and PBEsol by 0.27 eV), and by 0.7 at most. In a change of those from one species or surface to another it missed by 0.29 eV, or 23% of the changes' mean size. That met our own marks. On the molecules by which we chose the PAW files, r²SCAN's shifts differed on average from those of all-electron PySCF, whose whole core relaxes, by 0.04 eV for N (1%; 8 molecules; 0.02 eV in the final-state part alone) and 0.17 eV for Mo (3%; 4 molecules; 0.04 eV in the final-state part alone). In tests on Al, Cu or Ru, a line moved by 0.02 eV on average and 0.07 at most with the holes twice as far apart, at the same coverage (6 holes, in PBEsol); by 0.01 eV on average and 0.02 at most with a finer k-mesh (6 holes, in PBEsol); by 0.04 eV on average and 0.14 at most with a cutoff of 600 eV and exact projectors (6 holes, in r²SCAN). At the top of a tall species the holes' distance moved one by 0.11 eV. No thicker slab of a metal was tested. No shift of a surface species from a free molecule was checked against measurements, and such a one also has the error of the face's vacuum level. The lines are for this coverage, and include the field of the species in the other cells. In three PBEsol tests outside metals, a quarter of the coverage moved a line by 0.14 to 0.37 eV, or 14 to 27% of the species' change to the vacuum level. A line also depends on its structure: bonds 0.02 Å shorter moved one molecule's Hf 4f by 0.22 eV.", "substrate": {"about": "Its own lines are of a hole in a supercell of 64 atoms of the bulk crystal, at the slab's calculated lattice. The scales' crystals have lattices of their own, so even a pure metal's line can differ a little from the one that sets its scale.", "binding_energy_eV": {"Mo 3d5/2": {"r²SCAN": 227.9, "RPBE": 227.9, "PBEsol": 227.9}}, "clean_face's_work_function_eV": {"r²SCAN": 4.63, "RPBE": 4.45, "PBEsol": 4.74}, "work_function_with_the_species_in_r²SCAN_eV": 3.84}, "lines": [{"line": "N 1s", "atom": "N1", "which_is": "N in H3N2, bonded to H and N, and to 2 Mo of the surface", "atoms_like_it_with_itself": 1, "bond_lengths_ang": {"H": [1.02], "N": [1.45], "surface Mo": [2.13, 2.21]}, "height_over_the_clean_face's_outermost_heavy_atom_ang": 1.7, "binding_energy_eV": {"r²SCAN": 399.25, "RPBE": 399.27, "PBEsol": 399.4}, "shifts": [{"from": "free N2H4's N bonded to 2 H and N", "eV": {"r²SCAN": -2.08, "RPBE": -2.22, "PBEsol": -1.86}, "initial-state_part_in_r²SCAN_eV": 1.97, "final-state_part_in_r²SCAN_eV": -4.05}], "in_r²SCAN": {"bader_charge_without_and_with_the_hole_e": [-0.92, -0.93], "species'_gain_of_bader_electrons_with_the_hole": 0.58, "correction_for_the_hole's_images_already_included_eV": 0.0}}, {"line": "N 1s", "atom": "N2", "which_is": "N in H3N2, bonded to 2 H and N, and to Mo of the surface", "atoms_like_it_with_itself": 1, "bond_lengths_ang": {"H": [1.02, 1.02], "N": [1.45], "surface Mo": [2.27]}, "height_over_the_clean_face's_outermost_heavy_atom_ang": 2.1, "binding_energy_eV": {"r²SCAN": 400.5, "RPBE": 400.48, "PBEsol": 400.53}, "shifts": [{"from": "free N2H4's N bonded to 2 H and N", "eV": {"r²SCAN": -0.82, "RPBE": -1.0, "PBEsol": -0.74}, "initial-state_part_in_r²SCAN_eV": 2.82, "final-state_part_in_r²SCAN_eV": -3.64}], "in_r²SCAN": {"bader_charge_without_and_with_the_hole_e": [-0.85, -1.04], "species'_gain_of_bader_electrons_with_the_hole": 0.59, "correction_for_the_hole's_images_already_included_eV": -0.01}}, {"line": "Mo 3d5/2", "atom": "Mo3", "which_is": "surface Mo bonded to H and 10 Mo, and to N of the species", "atoms_like_it_with_itself": 1, "bond_lengths_ang": {"H": [1.93], "Mo": "2.69 to 3.16", "species N": [2.21]}, "height_over_the_clean_face's_outermost_heavy_atom_ang": 0.1, "binding_energy_eV": {"r²SCAN": 227.87, "RPBE": 227.85, "PBEsol": 227.85}, "shifts": [{"from": "the substrate's own line", "eV": {"r²SCAN": -0.02, "RPBE": -0.04, "PBEsol": -0.04}, "initial-state_part_in_r²SCAN_eV": 0.07, "final-state_part_in_r²SCAN_eV": -0.09}], "in_r²SCAN": {"bader_charge_without_and_with_the_hole_e": [0.37, -0.07], "correction_for_the_hole's_images_already_included_eV": 0.0}}, {"line": "Mo 3d5/2", "atom": "Mo4", "which_is": "surface Mo bonded to H and 10 Mo", "atoms_like_it_with_itself": 2, "bond_lengths_ang": {"H": [2.03], "Mo": "2.64 to 3.14"}, "height_over_the_clean_face's_outermost_heavy_atom_ang": 0.0, "binding_energy_eV": {"r²SCAN": 227.67, "RPBE": 227.66, "PBEsol": 227.66}, "shifts": [{"from": "the substrate's own line", "eV": {"r²SCAN": -0.22, "RPBE": -0.24, "PBEsol": -0.23}, "initial-state_part_in_r²SCAN_eV": -0.09, "final-state_part_in_r²SCAN_eV": -0.13}], "in_r²SCAN": {"bader_charge_without_and_with_the_hole_e": [0.08, -0.36], "range_of_the_like_atoms'_initial-state_shifts_from_this_one_eV": [0.0, 0.06], "correction_for_the_hole's_images_already_included_eV": 0.0}}, {"line": "Mo 3d5/2", "atom": "Mo5", "which_is": "surface Mo bonded to 10 Mo, and to N of the species", "atoms_like_it_with_itself": 2, "bond_lengths_ang": {"Mo": "2.64 to 3.19", "species N": [2.13]}, "height_over_the_clean_face's_outermost_heavy_atom_ang": 0.1, "binding_energy_eV": {"r²SCAN": 227.77, "RPBE": 227.75, "PBEsol": 227.75}, "shifts": [{"from": "the substrate's own line", "eV": {"r²SCAN": -0.12, "RPBE": -0.14, "PBEsol": -0.14}, "initial-state_part_in_r²SCAN_eV": -0.03, "final-state_part_in_r²SCAN_eV": -0.09}], "in_r²SCAN": {"bader_charge_without_and_with_the_hole_e": [0.24, -0.21], "range_of_the_like_atoms'_initial-state_shifts_from_this_one_eV": [0.0, 0.05], "correction_for_the_hole's_images_already_included_eV": 0.0}}], "agreement_of_the_functionals": {"shifts_whose_sign_they_agree_on": 4, "shifts_whose_sign_they_disagree_on": 0, "other_shifts_within_0.1_eV_of_zero_in_one_or_more": 1, "their_mean_span": "0.14 eV, or 21% of the shifts' mean size"}, "clean_face's_top_atoms'_binding_energies_in_r²SCAN_eV": ["Mo bonded to 10 Mo, 0.0 Å deep: 227.71", "Mo bonded to 14 Mo, 2.1 Å deep: 228.03"], "structure": {"about": "In Å, with z along the outward normal. The atoms with lines are numbered, and the rest of the species and the slab's nearest atoms follow.", "cell_ang": [[10.891, 0.0, 0.0], [-3.63, 10.268, 0.0], [0.0, 0.0, 20.0]], "atoms": ["N1 0.00 0.00 0.00", "N2 -1.27 -0.57 0.41", "Mo3 -0.20 1.47 -1.63", "Mo4 -2.96 1.57 -1.73", "Mo5 0.80 -1.06 -1.67", "H 0.58 0.19 0.81", "H -1.83 0.11 0.91", "H -1.11 -1.39 1.00", "H -1.52 2.40 -0.58", "Mo -2.04 -1.05 -1.67", "Mo -1.99 2.80 -3.86", "Mo 3.44 -1.05 -1.74", "Mo -5.61 1.51 -1.72", "Mo 1.62 0.23 -3.86", "Mo -3.81 0.22 -3.87", "Mo -3.84 4.10 -1.73", "Mo -1.08 0.22 -3.84", "Mo 1.62 -3.62 -1.73", "Mo -0.19 -2.34 -3.85", "Mo -1.10 4.05 -1.71", "Mo 0.72 2.81 -3.88", "Mo 2.57 1.53 -1.75", "Mo -4.73 2.79 -3.88", "Mo 2.54 -2.35 -3.88", "Mo -4.70 -1.05 -1.74", "Mo 1.62 4.06 -1.73", "Mo -1.09 -3.63 -1.74"]}, "run_times": ["the ground state of a slab in VASP, in PBEsol and then RPBE and then r²SCAN (70 atoms): 2,004 s on 16 vCPUs (AMD EPYC).", "a core hole of a slab in VASP, in PBEsol and then RPBE and then r²SCAN, 5 runs (70 atoms): 1,640 to 3,509 s each on 16 vCPUs (AMD EPYC, Intel Xeon)."]}